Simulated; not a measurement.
{"formula": "SrRh4Sb12", "space_group": "Im-3", "property": "relaxed structure and formation energy", "method": {"name": "r²SCAN", "program": "dft", "known_error": "On compounds other than oxides and halides in our tests, it missed measured formation enthalpies by 0.06 eV per atom and volumes by 1.6% on average. Its competing phases and elements may have used any of our builds. Put on one zero, their energies agreed within 0.13 meV per atom in nine of ten, but about one magnetic run in fifty ended in another state."}, "notes": ["A learned potential took the relaxation's first steps, and DFT finished it. No distortion of lower symmetry was looked for, except any that an order of spins or orbitals brings, so the crystal may be unstable against one.", "The values with spin–orbit coupling rest on a further run, with no atom moved. All the others leave it out.", "The hull is built from a list of measured and predicted phases of these elements, in the same method. Most of those were relaxed by a learned potential and then loosely by DFT, which in a few left the potential's cell as it was.", "In our tests the cohesive energies of 22 transition metals missed by 0.4 eV per atom on average, and a compound carries its elements' errors in proportion.", "The states at the Fermi level are averaged over about 0.1 eV.", "The formation energy is relative to fcc Sr (ferromagnetic in r²SCAN, unlike the real metal; the moments lower that metal by about 8 meV per Sr atom), fcc Rh and rhombohedral Sb.", "Our list of phases has no other structure of this formula, so none was compared."], "structure": {"cell": {"a": 9.401}, "sites": [["Sr", "2a", 0, 0, 0], ["Rh", "8c", 0.25, 0.25, 0.25], ["Sb", "24g", 0, 0.1562, 0.3411]], "relaxed_in": "r²SCAN", "before_relaxation": {"source": "a calculated one from the Alexandria database", "space_group": "Im-3", "cell": {"a": 9.461}, "sites": [["Sr", "2a", 0, 0, 0], ["Rh", "8c", 0.25, 0.25, 0.25], ["Sb", "24g", 0, 0.1568, 0.3408]]}}, "values": {"formation_energy_eV_per_atom": -0.501, "energy_above_hull_meV_per_atom": 38, "cohesive_energy_eV_per_atom": 3.68, "band_gap_eV": 0.0, "states_at_fermi_level_per_eV_per_atom": 0.49, "unenhanced_sommerfeld_coefficient_mJ_per_K2_per_mol_of_atoms": 1.16, "density_g_per_cm3": 7.84, "volume_Å3_per_atom": 24.44, "magnetic_order": "none", "formation_energy_with_spin_orbit_eV_per_atom": -0.496, "band_gap_with_spin_orbit_eV": 0.0, "states_at_fermi_level_with_spin_orbit_per_eV_per_atom": 0.49, "dimensions_of_bonding": 3, "is_polar": false, "nearest_neighbours_Å": {"Rh–Sb": 2.65, "Sr–Sb": 3.53}, "neighbours": {"Sr": "12 Sb at 3.53 Å [distorted icosahedron]", "Rh": "6 Sb at 2.65 Å [octahedron, angles 84 to 96°]", "Sb": "2 Rh at 2.65 Å (125° apart), 2 Sb at 2.94 and 2.99 Å and 1 Sr at 3.53 Å"}, "lowest_mixture_of_other_formulas": [{"formula": "RhSb3", "space_group": "Im-3", "share_of_atoms": 0.706, "formation_energy_eV_per_atom": -0.443, "structure_is_from": "the Materials Project"}, {"formula": "RhSb2", "space_group": "P2_1/c", "share_of_atoms": 0.176, "formation_energy_eV_per_atom": -0.505, "structure_is_from": "the Materials Project"}, {"formula": "SrSb", "space_group": "P-62m", "share_of_atoms": 0.118, "formation_energy_eV_per_atom": -1.17, "structure_is_by_analogy": true}], "energy_above_that_mixture_meV_per_atom": 38}, "notes_on_the_results": {"notes": ["The relaxed crystal is itself among the listed phases, one from Alexandria.", "No lower state came from starting with parallel or opposed spins."]}, "run_times": {"relaxation_and_ground_state": ["The learned potential PET-MAD, first guess at the structure, which DFT may not use (17 atoms): 9 s on 4 vCPUs (AMD EPYC).", "r²SCAN single point, 4 runs (17 atoms): from 7 s (5×5×5 k-mesh, light settings) to 13 s (6×6×6 k-mesh) on 4 vCPUs (AMD EPYC), summing to 40 s.", "r²SCAN single point, 5 runs (spin-polarised, light settings): from 6 s (17 atoms, 5×5×5 k-mesh) to 19 s (34 atoms, 54 k-points) on 16 vCPUs, summing to 56 s.", "r²SCAN relaxation (17 atoms, 5×5×5 k-mesh, 4 steps): 9 s on 16 vCPUs (AMD EPYC).", "r²SCAN single point with band energies (17 atoms, 5×5×5 k-mesh, bands at 35 k-points): 11 s on 16 vCPUs (AMD EPYC).", "r²SCAN single point with density of states (17 atoms, 4×4×4 k-mesh, 8×8×8 k-mesh for the density of states): 12 s on 16 vCPUs (AMD EPYC).", "r²SCAN+SOC single point with density of states (17 atoms, 4×4×4 k-mesh, 8×8×8 k-mesh for the density of states): 33 s on 16 vCPUs (AMD EPYC).", "Together these used 36 vCPU-minutes."]}}